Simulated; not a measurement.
{"formula": "NdGa2", "space_group": "P6/mmm", "property": "Bader charges", "method": {"name": "r²SCAN, with Bader's analysis of the density", "program": "our DFT code", "known_error": "In our tests on ten compounds of lanthanides with 4f in the core, our DFT code's charge on the lanthanide was 0.03 to 0.08 e higher than VASP's, and no other element's differed by more."}, "notes": ["A Bader charge is not an oxidation state: in a salt it's usually smaller, and in an alloy it also counts how the atoms share the space.", "Our own script averages the atoms' charges, and gives any maximum of the density on a bond between two like atoms of a non-metal or metalloid to those atoms.", "Electrons between the atoms, as in an electride, count as an atom's unless the density has a maximum there.", "The remaining notes are on the crystal's structure and ground state.", "Nd is calculated as trivalent, with its 4f electrons held in the core, so their moment and levels are left out. Its PAW file is pslibrary's, regenerated with an added f projector that was set by agreement with VASP."], "structure": {"cell": {"a": 4.242, "c": 4.323}, "sites": [["Nd", "1a", 0, 0, 0], ["Ga", "2d", "1/3", "2/3", 0.5]], "relaxed_in": "r²SCAN", "starting_structure": "a measured one from the Crystallography Open Database"}, "values": {"mean_charges_e": {"Nd": 1.47, "Ga": -0.74}, "mean_basin_volumes_Å3": {"Nd": 21.8, "Ga": 22.8}}, "ground_state": {"method": "r²SCAN", "program": "our DFT code", "energy_above_hull_meV_per_atom": 0, "magnetic_order_without_4f_moments": "none"}, "run_times": {"this_property": ["Our DFT code, r²SCAN single point with Bader charges (3 atoms, 3,840 k-points): 12 s on 4 vCPUs (AMD EPYC)."]}}